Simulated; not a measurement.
{"formula": "LiV2F6", "space_group": "P4_2/mnm", "property": "magnetic ordering temperature, exchange couplings and magnons", "method": {"name": "r²SCAN linear response, with a classical Monte Carlo", "program": "The DFT code and UppASD 6.0.2"}, "notes": ["The spins are turned slightly, with all the electrons free to relax, and the energy is mapped on E = −Σ J e·e over pairs of unit vectors, so a positive J favours parallel spins.", "The response leaves out the U with which the crystal was relaxed.", "The Curie–Weiss temperature is much rougher than an ordering temperature, and can have the wrong sign where couplings compete.", "A coupling's neighbours are the number of such pairs that an atom of its first site has, on average.", "The remaining notes are on the crystal's structure and ground state.", "r²SCAN+U can choose the wrong magnetic order, or give one to a crystal that really has none."], "caution": "Some of these results are doubtful; see the notes after them.", "values": {"curie_temperature_K": 140, "mean_field_temperature_K": 206, "curie_weiss_temperature_K": 206, "model_keeps_the_order": true, "magnon_bandwidth_meV": 87, "spin_wave_stiffness_meV_Å2": 84, "exchange_stiffness_pJ_per_m": 1.7, "mean_spins_with_what_they_induce_μB": {"V": 2.5}, "chief_couplings": [{"pair": "V–V", "distance_Å": 3.1, "neighbours": 1, "J_meV": 10.8}, {"pair": "V–V", "distance_Å": 3.64, "neighbours": 4, "J_meV": 10.8}, {"pair": "V–V", "distance_Å": 5.69, "neighbours": 4, "J_meV": -0.15}, {"pair": "V–V", "distance_Å": 5.69, "neighbours": 4, "J_meV": 0.03}]}, "structure": {"cell": {"a": 4.669, "c": 9.267}, "sites": [["Li", "2a", 0, 0, 0], ["V", "4e", 0, 0, 0.3327], ["F", "4f", 0.3045, 0.3045, 0], ["F", "8j", 0.3011, 0.3011, 0.3316]], "relaxed_in": "r²SCAN+U (U = 1 eV on V)", "starting_structure": "a calculated one from the Materials Project"}, "ground_state": {"method": "r²SCAN+U", "program": "dft", "energy_above_hull_meV_per_atom": 0, "magnetic_order": "ferromagnetic"}, "notes_on_the_results": {"notes": ["An oxide or a halide without a gap is often a false metal, whose couplings can be far from the real crystal's.", "In this calculation it is a metal.", "All of one atom's couplings add up to: V +53.3 meV. The model fades them out between 12 and 24 Å, and each sum is of the faded ones, though the chief couplings are given whole.", "In the model this order is stable against every small turn, so no spiral, canting or other order lies lower.", "The magnons are from linear spin-wave theory without anisotropy. Their stiffness is the geometric mean of three principal values that run from 72 to 90 meV Å². The higher magnons would be broadened by the electrons' spin flips.", "The response is on a k-mesh of 432 points, with a smearing of 0.1 eV. The DFT code warned that this smearing is too wide for a gap on that mesh, so the couplings may be far from those at 0 K.", "A metal's distant couplings converge slowly. In our test on 142 metals of up to 16 atoms, by the force theorem, a k-mesh 1.5 times as fine, with the couplings faded out by 36 Å, changed the mean-field temperature by a median 1%. It changed those stiffnesses and magnon speeds that we would give as values by a median 3%, and one in ten by over 14%, and it reversed the order's stability against small turns in 9 of the metals.", "The remaining notes are on the crystal's structure and ground state.", "The crystal comes out as a metal with its U, which suits insulators: a U favours moments, and an order of charges or orbitals that would open a gap can be missed."]}, "run_times": {"this_property": ["r²SCAN single point (18 atoms, 64 k-points, spin-polarised, light settings): 13 s on 4 vCPUs (AMD EPYC).", "r²SCAN single point with exchange couplings (18 atoms, 432 k-points, spin-polarised): 16 min on 4 vCPUs (Intel Xeon).", "UppASD, classical Heisenberg Monte Carlo temperature scan with the model's ground state and spin waves (4 spins and 2,266 couplings per cell, supercells of some thousands of spins): 3.5 min on 2 vCPUs (AMD EPYC).", "Together these used 72 vCPU-minutes."]}}